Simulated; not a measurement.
{"formula": "Rb2Cr4O13", "space_group": "P2_1/c", "property": "effective masses", "method": {"name": "r²SCAN without spin–orbit coupling or phonons, as the bare bands' conductivity masses, averaged over each edge's carriers at 300 K", "program": "The DFT code and BoltzTraP2 26.3.1"}, "notes": ["A carrier's mass is the harmonic mean over directions.", "The distance to the next band is the least at one k-point, among the states within 0.1 eV of the edge.", "A density-of-states mass gives the effective density of states at 300 K, and can lie under the conductivity mass where a band isn't parabolic.", "Values are capped at 50 mₑ. A heavier mass is only rough, and the interpolation's noise can make it far too light.", "Coordinates of k are in the reciprocal axes of the conventional cell.", "The remaining notes are on the crystal's structure and ground state.", "The gap in r²SCAN is typically 20 to 30% too narrow, by our tests."], "caution": "Some of these results are doubtful; see the notes after them.", "structure": {"cell": {"a": 17.518, "b": 7.745, "c": 9.498, "beta": 92.25}, "sites": [["Rb", "4e", 0.0631, 0.1636, 0.3145], ["Rb", "4e", 0.4314, 0.6463, 0.1907], ["Cr", "4e", 0.0918, 0.6879, 0.4492], ["Cr", "4e", 0.2443, 0.1722, 0.0879], ["Cr", "4e", 0.2525, 0.6398, 0.8224], ["Cr", "4e", 0.4154, 0.1893, 0.0329], ["O", "4e", 0.0201, 0.6837, 0.9296], ["O", "4e", 0.0829, 0.5362, 0.336], ["O", "4e", 0.0955, 0.6119, 0.6061], ["O", "4e", 0.1754, 0.682, 0.9201], ["O", "4e", 0.1725, 0.2055, 0.5689], ["O", "4e", 0.2408, 0.0696, 0.252], ["O", "4e", 0.2436, 0.0338, 0.9674], ["O", "4e", 0.2602, 0.7267, 0.1999], ["O", "4e", 0.3284, 0.6441, 0.9171], ["O", "4e", 0.3262, 0.2085, 0.5802], ["O", "4e", 0.4122, 0.156, 0.867], ["O", "4e", 0.4247, 0.0124, 0.1187], ["O", "4e", 0.4843, 0.1813, 0.574]], "relaxed_in": "r²SCAN", "starting_structure": "a measured one from the Crystallography Open Database"}, "values": {"electron_mass_mₑ": 21, "electron_masses_by_direction_mₑ": {"along b": 14, "along c": 14, "normal to the bc plane": "over 50"}, "electron_density_of_states_mass_mₑ": 12, "effective_density_of_conduction_states_at_300_K_per_cm3": 1e+21, "conduction_bottom_at": "near k = (0.5, 0.33, 0)", "distance_to_the_next_conduction_band_eV": 0.0, "hole_mass_mₑ": "over 50", "hole_masses_by_direction_mₑ": {"along c": 27, "along b": "over 50", "normal to the bc plane": "over 50"}, "hole_density_of_states_mass_mₑ": 14, "effective_density_of_valence_states_at_300_K_per_cm3": 1.3e+21, "valence_top_at": "near k = (0.5, 0.33, 0)", "distance_to_the_next_valence_band_eV": 0.0}, "ground_state": {"method": "r²SCAN", "program": "dft", "energy_above_hull_meV_per_atom": 20, "magnetic_order": "none"}, "notes_on_the_results": {"notes": ["Electrons, whose edge lies at a point near k = (0.5, 0.33, 0): 13.8 mₑ along b, 14.2 along c and 550 normal to the bc plane, with a harmonic mean of 20.8. Their density-of-states mass, with all bands and valleys, is 11.7 mₑ. Two bands meet at the edge, to within 5 meV.", "Holes, whose edge lies at a point near k = (0.5, 0.33, 0): 27.4 mₑ along c, 50 along b and over 2000 normal to the bc plane, with a harmonic mean of 53. Their density-of-states mass, with all bands and valleys, is 13.7 mₑ. At the edge's own wavevector, the next band lies 0.04 eV lower. Among the states within 0.1 eV of the edge, that vertical distance falls to zero.", "A check of the slopes at some points suggests that the interpolation makes the electrons about 12% too heavy."], "on_the_method": {"known_error": "We have no test on bands as narrow as its electrons' and holes', whose masses depend strongly on the functional, and whose real carriers often hop as small polarons."}}, "run_times": {"this_property": ["r²SCAN single point with band energies, 7 runs (76 atoms, 8 k-points): from 9 s (bands at 2 k-points) to 5.6 min (bands at 160 k-points) on 16 vCPUs, summing to 17 min.", "BoltzTraP2, band interpolation and Boltzmann transport (76 atoms, 23 bands, 42 irreducible k-points): 5 s on 4 vCPUs (AMD EPYC).", "Together these used 4.4 vCPU-hours."]}}